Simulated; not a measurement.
{"formula": "NbMnRhGa", "space_group": "F-43m", "property": "magnetocrystalline anisotropy and orbital moments", "method": {"name": "r²SCAN with spin–orbit coupling, in the projected form, by second variation, summed by tetrahedra", "program": "dft", "known_error": "On 20 ferromagnetic metals in our tests, given their measured structures and orders, it had the measured easy direction for 16 and the anisotropy constant within a factor of two for 10, but another order can reverse its sign. r²SCAN has no unique form for spins that can tilt. On 60 random magnets with small cells, in the DFT code but with smearing, older PAW data and coarser k-meshes, the spin–orbit part in its multicollinear form, which we trust less, differed from the projected form's by a median of 21%, and had the other sign for 6. In the projected form, second variation came within 10% of self-consistent runs for 56 of the 58 of those that had both."}, "notes": ["The anisotropy is for 0 K, and includes the dipolar energy. We haven't tested the orbital moments against measurements.", "The remaining notes are on the crystal's structure and ground state.", "r²SCAN can give a metal moments that are too large, or that the real one lacks, and can choose the wrong order."], "caution": "The crystal's structure or ground state is in some doubt; see the notes after the results.", "structure": {"cell": {"a": 6.185}, "sites": [["Nb", "4a", 0, 0, 0], ["Mn", "4c", 0.25, 0.25, 0.25], ["Rh", "4d", 0.75, 0.75, 0.75], ["Ga", "4b", 0.5, 0.5, 0.5]], "relaxed_in": "r²SCAN", "starting_structure": "a calculated one from the Open Quantum Materials Database"}, "values": {"anisotropy_constant_MJ_per_m3": -0.19, "anisotropy_energy_meV_per_magnetic_atom": -0.071, "easy_plane_at_right_angles_to": "c", "direction_is_clear_of_the_k_point_error": true, "orbital_moments_μB": {"spins along c": {"Mn": 0.016, "Rh": 0.008}, "spins along a": {"Mn": 0.017, "Rh": -0.004}}}, "ground_state": {"method": "r²SCAN", "program": "dft", "energy_above_hull_meV_per_atom": 149, "magnetic_order": "antiferromagnetic"}, "notes_on_the_results": {"notes": ["In the calculated order, spins are opposed in 2/3 of the Mn–Mn pairs at 4.37 Å and in none at 6.18 Å. The real crystal's pattern can be another.", "Spin–orbit coupling is added to the collinear state by second variation. In r²SCAN the spin moments within atomic spheres are Mn ±3.35, Rh ±0.12 μB.", "The spins lie in the plane at right angles to c. Along c they cost 0.071 meV per magnetic atom more, so K = −0.193 MJ/m³, to within about 0.042 from the k-points and how they are summed. The order has less symmetry than the crystal, and this is for the domain whose spins are reversed by the shortest step along [011] and kept by that along [110].", "In meV per magnetic atom, the energy along a less that along c is made of −0.0292 from spin–orbit coupling in second variation with smearing, −0.0059 from removing the smearing and −0.0359 from the dipolar fields between the atoms (without a sample's shape). Half the change in each element's spin–orbit energy is Nb +0.0226, Mn +0.0058, Rh −0.0747, Ga +0.0006. That splits what two elements cause together equally between them, and would add up to the first part if second order were exact. Here the shares add up to −0.0456, which is far from it, so they are at best a rough guide to which element causes the anisotropy.", "Orbital moments are means over a site's atoms, projected on orthogonalised (Löwdin) atomic orbitals, in second variation, and positive where parallel to the atom's spin.", "The dipolar part is summed over the spin density of the run without spin–orbit coupling. It leaves out each atom's field on itself, taking an atom to be all the points that lie nearest to it. With touching spheres as the atoms, it would be −0.0351 meV per magnetic atom, in place of −0.0359.", "In its projected form, r²SCAN sees the spin density only along the direction that is being tested, so a tilt of the spins away from that direction has no exchange field.", "By the DFT code's own check, second variation's spin–orbit part may be off even in sign, through terms of higher order in the coupling or too coarse a k-mesh.", "The finest k-mesh has 3,456 points. The directions' energies are summed on it by tetrahedra, which have no smearing but converge more slowly with the k-mesh. The density, the spin and orbital moments and the elements' shares have a Gaussian smearing of 0.1 eV. The PAW data and the cutoff, of 528 eV, are the defaults of the DFT code.", "The remaining notes are on the crystal's structure and ground state.", "In its magnetic order, a distortion strains the crystal by up to 0.4%, which is averaged out in the structure that is given."]}, "run_times": {"this_property": ["r²SCAN single point (8 atoms, 432 k-points, spin-polarised): 36 s on 4 vCPUs (Intel Xeon).", "NumPy and SciPy, dipolar sum over the spin density: 4 s on 4 vCPUs (Intel Xeon).", "r²SCAN single point with force-theorem magnetic anisotropy, continued from the converged state (8 atoms, 432 k-points, 3,456-point k-mesh for the non-self-consistent bands, spin-polarised): 4.8 min on 4 vCPUs (Intel Xeon).", "Together these used 22 vCPU-minutes."]}}